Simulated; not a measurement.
{"formula": "NiRh3", "space_group": "P4/mmm", "property": "Bader charges", "method": {"name": "r²SCAN, with Bader's analysis of the density", "program": "our DFT code", "known_error": "In our tests on over 100 crystals, our DFT code's and VASP's mean charges of an element differed by 0.01 e in the median, and by about 0.3 e at most, in perchlorates, where our DFT code's match a calculation with all the electrons."}, "notes": ["Sites are numbered by element in the order of the structure's list, and are given only where an element's atoms differ by 0.05 e or more.", "A Bader charge is not an oxidation state: in a salt it's usually smaller, and in an alloy it also counts how the atoms share the space.", "Our own script averages the atoms' charges, and gives any maximum of the density on a bond between two like atoms of a non-metal or metalloid to those atoms.", "Electrons between the atoms, as in an electride, count as an atom's unless the density has a maximum there."], "caution": "The crystal's structure or ground state is in some doubt; see the notes after the results.", "values": {"mean_charges_e": {"Ni": 0.19, "Rh": -0.06}, "charges_of_unlike_sites_e": {"Rh1": 0.01, "Rh2": -0.1}, "mean_basin_volumes_Å3": {"Ni": 10.6, "Rh": 13.9}}, "structure": {"cell": {"a": 2.667, "c": 7.346}, "sites": [["Ni", "1a", 0, 0, 0], ["Rh", "1b", 0, 0, 0.5], ["Rh", "2h", 0.5, 0.5, 0.2417]], "relaxed_in": "r²SCAN", "starting_structure": "a calculated one from the Alexandria database"}, "ground_state": {"method": "r²SCAN", "program": "our DFT code", "energy_above_hull_meV_per_atom": 32, "magnetic_order": "antiferromagnetic", "kind_of_order_is_decided_in_this_method": false}, "notes_on_the_results": {"notes": ["The remaining notes are on the crystal's structure and ground state.", "Another structure of this formula, one built by analogy with a form of NiIr₃, in space group I4/mmm, lies 16 meV per atom below the crystal.", "The magnetic order is undecided, since the lowest states are too close to rank with confidence. DFT often gives a metal weak moments that the real one lacks, so this one's may not be real."]}, "run_times": {"this_property": ["Our DFT code, r²SCAN single point with Bader charges (8 atoms, 1,944 k-points, spin-polarised): 30 s on 16 vCPUs (Intel Xeon)."]}}